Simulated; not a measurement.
{"formula": "Li6Si2O7", "space_group": "P-42_1m", "property": "orbital make-up of the electronic states", "method": {"name": "r²SCAN, with Löwdin's projections of the states", "program": "our DFT code", "known_error": "In our tests on 61 crystals, our DFT code and VASP agreed within 0.05 eV on a centre and 1 point on a share nine times in ten, but another choice of orbitals often changes a share by 10 to 60% of itself, and typically moves a centre by 0.1 eV, or by 0.3 for an early metal's d and 0.7 for a metal's p."}, "notes": ["Our DFT code projects the states on free atoms' orbitals, made orthogonal by Löwdin's method, and our own script averages over energy, so counts and shares are approximate.", "A shell's centre is the mean energy of the middle 80% of its filled states, over all its element's atoms, and its marks are the means around their 10% and 90% points. Its count includes its share of the bonds, so a formally empty shell has one too.", "What a shell has below the lowest energy that is counted, as in the 2s bands of N, O and F, is left out, so its count can be short.", "Energies are from the valence-band top, and states are counted down to −12 eV. A shell may have gaps between its marks, so its centre is a mean and needn't be a level. Weight in a distant band can pull a mark far out, and the centre too.", "The shares of the highest filled and the lowest empty state are means over any states that are degenerate with them. Those within 0.3 eV can differ, since a flatter band nearby can outweigh that state.", "The remaining notes are on the crystal's structure and ground state.", "The gap in r²SCAN is typically 20 to 30% too narrow, by our tests."], "caution": "Some of these results are doubtful; see the notes after them.", "values": {"filled_shells": {"Si 3p": {"electrons_per_atom": 0.9, "centre_eV": -3.64, "lower_mark_eV": -5.8, "upper_mark_eV": -1.8}, "O 2p": {"electrons_per_atom": 5.3, "centre_eV": -2.05, "lower_mark_eV": -4.7, "upper_mark_eV": -0.3}}, "shares_within_0.3_eV_of_the_valence_band_top_percent": {"O 2p": 98, "the rest": 2}, "shares_within_0.3_eV_of_the_conduction_band_bottom_percent": {"O 2p": 3, "Si 3p": 2, "the rest": 95}, "shares_of_the_highest_filled_state_percent": {"O 2p": 98, "the rest": 1}, "shares_of_the_lowest_empty_state_percent": {"Si 3p": 2, "O 2p": 1, "the rest": 98}}, "structure": {"cell": {"a": 7.693, "c": 4.83}, "sites": [["Li", "4e", 0.1109, 0.6109, 0.1854], ["Li", "8f", 0.0827, 0.136, 0.2036], ["Si", "4e", 0.3558, 0.8558, 0.3212], ["O", "2c", 0, 0.5, 0.8157], ["O", "4e", 0.3692, 0.8692, 0.656], ["O", "8f", 0.0985, 0.1635, 0.7897]], "relaxed_in": "r²SCAN", "starting_structure": "a measured one from the Crystallography Open Database"}, "ground_state": {"method": "r²SCAN", "program": "our DFT code", "energy_above_hull_meV_per_atom": 16, "magnetic_order": "none"}, "notes_on_the_results": {"notes": ["The rest of the states lies in shells that aren't named, such as most elements' outer s, or in no orbital, as between the atoms. At the conduction-band bottom it is so large that the named shells are a poor description. Most metals' empty p shells aren't projected on, so their neighbours' counts and shares take in part of that weight."]}, "run_times": {"this_property": ["Our DFT code, r²SCAN single point with density of states (30 atoms, 80 k-points, 768-point k-mesh for the density of states): 32 s on 16 vCPUs (AMD EPYC)."]}}